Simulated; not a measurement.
{"film": "amorphous InGaZnO₄", "guest": "La", "method": "Plane-wave PAW DFT in our DFT code, at Γ, in fixed periodic cells with one added atom of the guest. Many starts were proposed by a learned potential, and r²SCAN found every structure here, with a cutoff of 330 eV, coarse grids and a held total spin. Energies are single points at those structures, with a free spin and the program's search for lower electronic states, in r²SCAN, r²SCAN+rVV10 and PBEsol at 570 eV, and in HSE06 and DD-PBE0 at 510 eV. (The cutoffs are smooth, and the program's warnings quote their upper ends, 10% higher.) Another method may prefer another site, spin or path than r²SCAN's. DD-PBE0 is PBE0 with 1/ε∞ of exact exchange, here 0.25. A full shell with a wide gap was tested for a magnetic state only in r²SCAN. There is no spin–orbit coupling, and no thermal or zero-point term. A cell's highest filled and lowest empty Kohn–Sham levels are given where they lie at the guest, shifted for its images, which can put them outside the gap.", "cells": "The film is modelled by 6 periodic cells, with no surface, which were chosen from 8 for a low energy and a wide gap. First the learned potential PET-MAD-S 1.6 quenched them from the melt at a median rate of about 60 K/ps, with springs to keep hot anions from pairing. r²SCAN, in an earlier build of our DFT code, then aged each by keeping whichever of over 100 local disturbances lowered it, and r²SCAN+rVV10 relaxed it to zero stress. This record uses 3 of them.", "check_against_measurements": "We found no measured energy of solution or charge level to check these against. Ten ions' bonds in silica, two silicate glasses and As₂Se₃ were a mean of 3.7% from those in X-ray absorption, and mostly too long, which missed our mark of 3%. The measured ions have compensating charges nearby, which these lack, and six are in a glass of another composition.", "known_errors": "Cells scatter by a median 0.14 eV, and in 10 trials another seed's first search moved the stablest energy by a mean of 0.15 eV (each about 6% of a typical one), and at worst by 0.65 eV. In cells four times as large, 9 energies at charge +1 moved by a mean of 0.02 eV (about 1%), 16 at +2 by 0.10 eV (2%), and 10 at higher charges by 0.25 eV (5%), and at worst by 0.53 eV. About a tenth of charged sites have a potential that is centred away from the guest, and can be further off. VASP's r²SCAN, at the same structures, differed from 21 energies of solution by a mean of 0.04 eV (1.5%). A search twice as hard found a site over 0.1 eV lower for 16 of 81 charges, and ended that much higher for 3. Real films have rarer and deeper sites, and other defects, than a few small cells do, and their density may differ.", "film_alone": {"atoms_in_a_cell": {"Ga": 15, "In": 15, "O": 60, "Zn": 15}, "density_g_per_cm3": 6.12, "r²SCAN_permittivity_at_Γ_as_a_median_of_three_cells": {"static": 12.6, "optical": 3.97}, "gap_at_Γ_eV": {"r²SCAN": 1.51, "r²SCAN+rVV10": 1.47, "PBEsol": 0.96, "HSE06": 2.66, "DD-PBE0": 3.38}}, "definitions": "An energy of solution is that of moving one atom from its own crystal (fcc La, relaxed in each semilocal method on a dense mesh), or from the vacuum, to the lowest site found in a cell. Any electrons go to or from the middle of that method's gap. A real contact sets another Fermi level, and each eV higher adds the charge × 1 eV, so a negative energy needn't mean that the metal dissolves. A charge is the whole cell's, and needn't be the guest's oxidation state. Its images are corrected by Kumagai and Oba's scheme. Charges from 0 to +3 were tried. A learned potential relaxed over 100 starts in a cell, in its voids and its bonds, and at each charge r²SCAN relaxed the lowest few and some others. In cell 1 r²SCAN also started from low sites found there for Pb, Y and In. In cell 2 r²SCAN also started from low sites found there for Rh, Tl and Pb. In cell 3 r²SCAN also started from low sites found there for Rh, Tl and Sc. The guest replaces no atom, so a slow reaction with the film could end lower. A charge has values only if r²SCAN leaves no loose electron, hole or spin in the film in at least half of the cells, though the film's own bonds may take up or give a pair of electrons. A level under 0 or over the gap lies in a band. Two of the film's atoms count as bonded up to 0.33 Å over their covalent radii's sum, unless both are Si, Ge, B or P and they share two or more N, O or C neighbours. A bond is listed as broken or made only if their distance also changes by over 0.5 Å, and a metal's contacts with metals, Si or Ge aren't listed.", "stablest_charge_at_mid-gap": {"r²SCAN": "+3", "r²SCAN+rVV10": "+3", "PBEsol": "+3", "HSE06": "+3", "DD-PBE0": "+3"}, "its_mean_energy_of_solution_eV": {"from_its_crystal": {"r²SCAN": -8.24, "r²SCAN+rVV10": -8.61, "PBEsol": -8.11}, "from_the_free_atom": {"r²SCAN": -12.17, "r²SCAN+rVV10": -12.82, "PBEsol": -12.85, "HSE06": -12.7, "DD-PBE0": -12.84}}, "references'_moments_μB": {"the_free_atom": {"r²SCAN": 3.0, "r²SCAN+rVV10": 3.0, "PBEsol": 1.0, "HSE06": 1.0, "DD-PBE0": 1.0}}, "methods_agree_on": {"the_sign_from_its_crystal": true, "the_sign_from_the_free_atom": true}, "by_charge": {"+3": {"mean_from_its_crystal_eV": {"r²SCAN": -8.24, "r²SCAN+rVV10": -8.61, "PBEsol": -8.11}, "mean_from_the_free_atom_eV": {"r²SCAN": -12.17, "r²SCAN+rVV10": -12.82, "PBEsol": -12.85, "HSE06": -12.7, "DD-PBE0": -12.84}, "r²SCAN_lowest_sites": {"cell 1": {"from_its_crystal_eV": -8.44, "charge_correction_in_that_eV": 1.04, "film's_bonds_changed": {"broken": {"Ga–O": 1, "In–O": 7, "Zn–O": 6}, "made": {"Ga–O": 2, "In–O": 6, "Zn–O": 5}}, "neighbours_Å": "O 2.31, O 2.41, O 2.41, O 2.61, O 2.62, O 2.80, O 2.81, O 3.05", "guest's_Bader_charge_e": 2.22, "cell's_moment_μB": 0, "atoms_within_3.6_Å_of_the_guest_xyz": "O 1.83 -0.62 1.27; O -2.13 -0.02 1.11; O -1.54 1.61 -0.91; O 1.29 0.98 -2.05; O 1.13 -2.00 -1.25; O 0.97 2.63 0.04; O -0.91 -2.30 1.34; O -2.66 -0.99 -1.12; Ga -3.09 0.78 -0.41; Zn 2.82 1.04 1.41; Ga -2.60 -2.02 0.52; O 1.50 1.60 2.81; In 2.76 -2.24 0.29"}, "cell 2": {"from_its_crystal_eV": -8.3, "charge_correction_in_that_eV": 1.13, "film's_bonds_changed": {"broken": {"Ga–O": 1, "In–O": 5, "Zn–O": 3}, "made": {"In–O": 6, "Zn–O": 3}}, "neighbours_Å": "O 2.32, O 2.40, O 2.40, O 2.43, O 2.54, O 2.74, O 2.95", "guest's_Bader_charge_e": 2.22, "cell's_moment_μB": 0, "atoms_within_3.6_Å_of_the_guest_xyz": "O -1.78 1.06 1.03; O 1.24 1.43 -1.47; O -0.99 -2.17 0.30; O 2.29 -0.65 0.49; O -1.34 0.28 -2.14; O 0.00 -0.88 2.59; O 1.28 -1.52 -2.17; Zn 1.79 -1.44 2.18; Zn -1.73 -1.84 2.21; Zn -1.38 1.06 2.94; O -0.89 3.28 -0.63; In -0.46 2.45 -2.43; In -2.22 -2.48 -1.30; O -3.45 -0.82 -0.53"}, "cell 3": {"from_its_crystal_eV": -7.99, "charge_correction_in_that_eV": 1.16, "film's_bonds_changed": {"broken": {"Ga–O": 4, "In–O": 2, "Zn–O": 6}, "made": {"Ga–O": 3, "In–O": 2, "Zn–O": 4}}, "neighbours_Å": "O 2.29, O 2.48, O 2.52, O 2.53, O 2.69, O 2.77, O 2.85, O 2.96, O 3.25", "guest's_Bader_charge_e": 2.25, "cell's_moment_μB": 0, "atoms_within_3.6_Å_of_the_guest_xyz": "O 1.22 1.69 0.95; O 1.29 -0.24 -2.10; O -2.11 0.44 1.31; O 2.32 -0.98 0.31; O -0.84 -1.70 1.91; O -2.07 0.61 -1.73; O 0.05 2.45 -1.45; O 0.13 -2.93 -0.43; O -2.52 -2.02 -0.41; Ga -2.72 -1.36 1.30; Ga 2.66 -1.32 -1.48; Zn 1.58 1.66 -2.50; Ga -0.04 -3.32 1.33"}}}}, "charges_with_no_value": {"0": "In r²SCAN an electron lies in the film, away from the guest, in most or all of the cells.", "+1": "In r²SCAN an electron lies in the film, away from the guest, in most or all of the cells.", "+2": "In r²SCAN an electron lies in the film, away from the guest, in most or all of the cells."}, "run_times": ["the guest's starting places, by geometry alone, 3 runs: 5 s each on 4 vCPUs (AMD EPYC).", "relaxations with a learned potential, and not DFT, 24 runs (106 atoms): 5 to 23 s each on one shared H100.", "relaxations at each charge, in r²SCAN at the searches' cutoff, in our DFT code, 3 runs (106 atoms): 51 to 69 s each on one H200.", "relaxations at each charge, in r²SCAN at the searches' cutoff, in our DFT code, 6 runs (106 atoms): 2 to 486 s each on 4 vCPUs (AMD EPYC, AMD EPYC 9755, Intel Xeon).", "relaxations of the film with the guest taken out, in r²SCAN at the searches' cutoff, in our DFT code, 4 runs (105 atoms): 99 to 445 s each on 4 vCPUs (AMD EPYC, AMD EPYC 9755, Intel Xeon).", "single points in r²SCAN, with the search for lower states, in our DFT code, 4 runs (105 atoms): 48 to 106 s each on 8 vCPUs (AMD EPYC, AMD EPYC 9755).", "single points in r²SCAN, then r²SCAN+rVV10, then PBEsol, with the search for lower states, in our DFT code, 6 runs (105 to 106 atoms): 70 to 141 s each on 8 vCPUs (AMD EPYC, AMD EPYC 9755, Intel Xeon).", "single points in HSE06, then DD-PBE0, with the search for lower states, in our DFT code, 4 runs (105 to 106 atoms): 14 to 26 s each on one H200.", "single points in HSE06, then DD-PBE0, with the search for lower states, in our DFT code (106 atoms): 19 s on one H100.", "single points in HSE06, then DD-PBE0, with the search for lower states, in our DFT code (106 atoms): 413 s on 16 vCPUs (AMD EPYC).", "the free atom in r²SCAN, in our DFT code (1 atoms): 119 s on 8 vCPUs (AMD EPYC).", "the free atom in r²SCAN+rVV10, in our DFT code (1 atoms): 150 s on 8 vCPUs (AMD EPYC).", "the free atom in PBEsol, in our DFT code (1 atoms): 238 s on 8 vCPUs (AMD EPYC).", "the free atom in HSE06, in our DFT code (1 atoms): 66 s on 8 vCPUs (AMD EPYC).", "the free atom in DD-PBE0, in our DFT code (1 atoms): 72 s on 8 vCPUs (AMD EPYC).", "the guest's own crystal, relaxed in r²SCAN, in our DFT code (1 atoms): 37 s on 8 vCPUs (AMD EPYC).", "the guest's own crystal, relaxed in r²SCAN+rVV10, in our DFT code (1 atoms): 22 s on 8 vCPUs (AMD EPYC).", "the guest's own crystal, relaxed in PBEsol, in our DFT code (1 atoms): 11 s on 8 vCPUs (AMD EPYC)."]}